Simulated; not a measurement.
{"formula": "NiPdP", "space_group": "P-62m", "property": "optical response and colour of a metal", "method": {"name": "r²SCAN", "program": "dft", "known_error": "In our tests on 21 metals, its reflectance near 633 nm missed the measured one by 4 percentage points in the median, but by 19 to 28 in copper, TiN and AuAl₂, and in an earlier test by 38 in VN."}, "notes": ["The spectrum is that of independent particles, without local fields or spin–orbit coupling. The free electrons' damping isn't calculated, but taken as 0.1 eV. The transitions between bands are smeared by 0.1 eV, and their lifetimes, which would smooth peaks and dips, are left out.", "A reflectance is a flat surface's at normal incidence, and the colour is that of its mirror reflection in daylight. They and ε are means over polarisations. The film is free-standing and has that mean ε, and the sunlight is AM1.5G. The sphere is far smaller than the wavelength, and a value for a range is a mean over photon energy. The dip is the lowest clear local minimum from 390 to 750 nm, and its place is only rough.", "The lowest plasmon is taken as the first energy at which ε₁ rises through zero with an ε₂ under 2, or under 5 if that zero is sharp. The strongest peak of energy loss can lie far higher. Over 8 eV ε₁ often grazes zero, so the plasmon can be many eV wide, and another zero could have counted. Its energy hasn't been tested against measurement.", "The remaining notes are on the crystal's structure and ground state.", "A real form can lie above another if it is made at high pressure or temperature. DFT can also misrank two forms, as r²SCAN puts rutile above anatase, and hcp Co above bcc."], "caution": "The crystal's structure or ground state is in some doubt; see the notes after the results.", "values": {"unscreened_plasma_energy_of_free_electrons_eV": 3.94, "polarisation_of_plasmon_and_onset": "none, as they are those of the mean ε", "lowest_plasmon_eV": 18.81, "interband_onset_eV": null, "reflectance_percent": {"450 nm": 46, "550 nm": 46, "633 nm": 52, "650 nm": 52}, "permittivity_at_633_nm": {"ε1": 0.21, "ε2": 18}, "dip_in_reflectance": {"wavelength_nm": 540, "reflectance_percent": 45}, "interband_ε2": {"0.5 eV": 53, "0.75 eV": 21, "1 eV": 21, "1.25 eV": 22, "1.5 eV": 22, "2 eV": 17, "3 eV": 12, "5 eV": 6.8}, "colour_CIELAB": {"L*": 74, "a*": 2, "b*": 1, "C*": 2}, "sunlight_absorbed_by_an_opaque_piece_percent": 46, "daylight_through_a_10_nm_film_percent": 29, "width_of_hyperbolic_range_eV": 0.0, "absorption_of_a_small_sphere_in_water_um2_per_um3": {"400 to 700 nm": 16, "700 to 1350 nm": 6.1}, "mean_interband_ε2_from_800_to_2500_nm": 25}, "structure": {"cell": {"a": 5.978, "c": 3.628}, "sites": [["Ni", "3f", 0.2535, 0, 0], ["Pd", "3g", 0.5945, 0, 0.5], ["P", "1b", 0, 0, 0.5], ["P", "2c", "1/3", "2/3", 0]], "relaxed_in": "r²SCAN", "starting_structure": "a calculated one from the Materials Project"}, "ground_state": {"method": "r²SCAN", "program": "dft", "energy_above_hull_meV_per_atom": 47, "magnetic_order": "none"}, "notes_on_the_results": {"notes": ["The DFT code found the electrons' ground state again for the spectrum, with its own PAW datasets, at the structure that an earlier build had relaxed. The spectrum's ε₁ includes, at each photon energy, the part from the empty bands above those that are summed, and from the atoms' cores where their datasets allow that.", "The free electrons' plasma energy is 3.94 eV (3.9 across c and 4.0 along c). The mean ε₁ first rises through zero at 1.12 eV, but with an ε₂ of 23 that is too damped to count as a plasmon. The lowest zero that is sharp, or has little loss, is the plasmon at 18.81 eV.", "Up to 8 eV, the mean ε₂ of the transitions between bands has a local peak of 8.1 at 6.2 eV. It is already over 1 at 0.3 eV, the lowest energy that is looked at, so no onset is given. A clear window, in which it stays under 1 just above the plasmon, is looked for only where the plasmon lies under 5 eV.", "At 633 nm, by axis, ε is 1.1 + 20i across c and −1.6 + 14i along c. Depending on the polarisation, it reflects 52% across c and 50% along c, a contrast of 2 points.", "The absorption of a small sphere of it in water has no strong, clear peak between 0.5 and 5 eV, but rises to 52 μm² per μm³ by 5 eV. The sphere's plasmon needs ε₁ near −3.5 and a small ε₂.", "From 1.02 eV to 2.07 eV, ε₁ is negative for one polarisation and positive for another, and that is the widest of several such stretches. But to count as hyperbolic it has to be larger in size than ε₂ in both, and no such range is 0.05 eV wide. Within that stretch it comes nearest at 1.33 eV, where ε is 4.4 + 22i across c and −4.5 + 23i along c.", "The remaining notes are on the crystal's structure and ground state.", "Another structure of this formula, one built by analogy with a form of CoPdP, in space group P4/nmm, lies 15 meV per atom below the crystal."]}, "run_times": {"this_property": ["r²SCAN single point with independent-particle optics (9 atoms, 768 k-points, 68 empty bands, k·p interpolation between the k-points): 24 s on 16 vCPUs (Intel Xeon)."]}}